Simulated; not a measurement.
{"formula": "Sr2Ca2As2O", "space_group": "I4/mmm", "property": "large polarons", "method": {"name": "r²SCAN+rVV10, by Fröhlich's model and Feynman's solution of it, from the band masses, the Born charges and the vibrations at Γ, with the response to a field in r²SCAN", "program": "dft", "known_error": "In our tests on six simple semiconductors and halides, the electrons' coupling lay within 20% of the value that follows from measurements in five (listed by Devreese, arXiv:cond-mat/0004497) and was half of it in CuCl (whose measured phonon we took from memory), and holes, edges of d or f bands and compounds of Pb, Bi or Po weren't tested."}, "notes": ["Spin–orbit coupling is left out. Where an edge is made of the levels of As, other than s levels, it can change that carrier's mass severalfold, and the other values change with the mass.", "Masses are in electron masses, at the polar phonons' energy from each band edge, and α is the Fröhlich coupling. The model leaves out short-range forces, which can trap a carrier whatever its α.", "Here k is in the reciprocal vectors of the cell that is given.", "The remaining notes are on the crystal's structure and ground state.", "The gap in r²SCAN+rVV10 is typically 20 to 30% too narrow, by our tests."], "caution": "Some of these results are doubtful; see the notes after them.", "values": {"electron_frohlich_coupling": 1.07, "electron_polaron_binding_meV": 34, "electron_polaron_mass_m_e": 0.33, "hole_frohlich_coupling": 1.69, "hole_polaron_binding_meV": 53, "hole_polaron_mass_m_e": 0.77, "mean_longitudinal_polar_phonon_meV": 31}, "structure": {"cell": {"a": 4.6, "c": 16.058}, "sites": [["Sr", "4e", 0, 0, 0.1702], ["Ca", "4c", 0, 0.5, 0], ["As", "4e", 0, 0, 0.3682], ["O", "2a", 0, 0, 0]], "relaxed_in": "r²SCAN+rVV10", "starting_structure": "a calculated one, made by putting other elements into a structure from the Materials Project or the Crystallography Open Database and relaxing it with the learned potential PET-OMat"}, "ground_state": {"method": "r²SCAN+rVV10", "program": "dft", "energy_above_hull_meV_per_atom": 0, "magnetic_order": "none"}, "notes_on_the_results": {"notes": ["ε∞ is 6.77 and ε₀ is 17.8, and 1/ε∞ − 1/ε₀, as a mean over directions, is 0.0917. The longitudinal polar modes that screen most lie between 21 and 53 meV.", "Electrons, at the zone-boundary point k = (0, 0, 1): the conductivity mass is 0.27, and α uses ⟨√m⟩² = 0.30. Summed over the polar modes, α is 1.07, and with a mean phonon of 31 meV the length √(ħ/2mω) is 20.4 Å. The polaron is bound by 33.7 meV, and its mass is 0.33. With the band's anisotropy, the coupling adds to the polaron's mass, to first order, as α = 1.22 would in a round band. By direction and band, the masses run from about 0.19 to 0.97 or more, so one mass stands for them only roughly.", "Holes, at Γ: the conductivity mass is 0.48, and α uses ⟨√m⟩² = 0.72, over 2 bands. Summed over the polar modes, α is 1.69, and with a mean phonon of 31 meV the length √(ħ/2mω) is 13.1 Å. The polaron is bound by 53.4 meV, and its mass is 0.77. With the band's anisotropy, the coupling adds to the polaron's mass, to first order, as α = 2.39 would in a round band. The bands' mixing, which is left out, would make the polaron heavier. By direction and band, the masses run from about 0.16 to 58 or more, so one mass stands for them only roughly.", "Each band within 0.12 eV of an edge is calculated out to 0.4 Å⁻¹ from it, and interpolated smoothly between the calculated directions. The conductivity mass is from the carriers' mean squared speed in those bands, by Boltzmann's weights. Their kT is set to two fifths of the phonons' energy, so that a parabolic band's current would be carried at that energy.", "For the coupling and the range of masses, a band is taken as a parabola in each direction, which understates α and the polaron's mass where it flattens further out. Where it doesn't reach the phonons' energy, the parabola is fitted where it comes nearest to that, and is rough. In the coupling, a split-off band counts by its Boltzmann factor at 300 K, or is left out if it's over 0.04 eV away and flat in some direction. A polaron's mass is the conductivity mass times the factor that Feynman's whole solution gives for the ellipsoid that best fits its band.", "With so narrow a calculated gap, ε∞ and a light band's mass can be far off, and the polarons' values with them."]}, "run_times": {"this_property": ["r²SCAN+rVV10 finite-difference Γ-point phonons with their ground state (7 atoms, 147 k-points): 24 s on 16 vCPUs (AMD EPYC).", "r²SCAN DFPT permittivity and Born charges with their ground state (7 atoms, 147 k-points, 1,176-point k-mesh for the density and further k-points of its own for the field's response): 40 s on 16 vCPUs (AMD EPYC).", "r²SCAN+rVV10 single point with band energies, 2 runs (7 atoms, 75 k-points, bands at 49 k-points): 24 s each on 4 vCPUs (Intel Xeon).", "r²SCAN+rVV10 single point with band energies (7 atoms, 75 k-points, bands at 169 k-points): 21 s on 4 vCPUs (Intel Xeon).", "Together these used 22 vCPU-minutes."]}}